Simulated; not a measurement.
{"formula": "Rb4Fe2O5", "space_group": "C2/c", "property": "surface energy and band edges", "of": {"face": "(1 1 -1)", "termination": "RbO, with Rb at 0.35 Å beneath it as cut"}, "method": {"name": "r²SCAN+U (U = 2.5 eV on Fe) on a slab, with HSE06 for the band edges that are marked so", "program": "dft", "known_error": "Magnets with a gap are untested, and on ten faces of other crystals ionisation energies were on average 0.8 eV too low in r²SCAN and 0.4 eV off in HSE06, and up to 1.7 and 1.1 too low. No slab in those tests had a U."}, "notes": ["The slab was started in the crystal's magnetic order, and no other was tried at the face.", "The band edges are the crystal's own, and leave out the face's states in the gap.", "The moments are sizes, for each element's outermost atoms, however deep those lie. Each is within a sphere whose radius is about 0.4 of its atom's shortest bond, so a change in that bond at the face changes the value by that alone.", "The cut breaks 14.8 Rb–O (2.73 to 3.49 Å) bonds per nm², for the two new faces together.", "With a U, the d or f electrons at a face may have several states, and no other was sought.", "The slab is bare and stoichiometric. A learned potential (PET-OMat) chose its cut and starting positions, from which r²SCAN+U relaxed it, with its middle held. A reconstruction may have been missed.", "The remaining notes are on the crystal's structure and ground state.", "In our tests on oxides, the gap in r²SCAN with a U missed measured ones by 0.5 eV on average, and was about as often too wide as too narrow.", "r²SCAN+U can choose the wrong magnetic order, or give one to a crystal that really has none."], "caution": "The crystal's structure or ground state is in some doubt; see the notes after the results.", "structure": {"cell": {"a": 7.122, "b": 17.53, "c": 7.255, "beta": 104.42}, "sites": [["Rb", "4e", 0, 0.0216, 0.25], ["Rb", "4e", 0, 0.4632, 0.25], ["Rb", "8f", 0.1466, 0.3211, 0.6133], ["Fe", "8f", 0.1494, 0.1549, 0.9032], ["O", "4c", 0.25, 0.25, 0], ["O", "8f", 0.1284, 0.1481, 0.6324], ["O", "8f", 0.2172, 0.4228, 0.9578]], "relaxed_in": "r²SCAN+U (U = 2.5 eV on Fe)", "starting_structure": "a calculated one from the Materials Project", "slab": {"atoms": 66, "thickness_A": 16.2, "surface_cell": {"a": 8.81, "b": 9.46, "gamma": 103.1}}}, "values": {"surface_energy_J_per_m2": 0.29, "ionisation_energy_eV": 3.13, "electron_affinity_eV": 0.23, "ionisation_energy_hse06_eV": 3.81, "electron_affinity_hse06_eV": -0.03, "filled_surface_states_above_valence_top_eV": 0.26, "tensile_surface_stress_averaged_over_directions_N_per_m": 0.4, "outer_atoms_move_out_from_slab_middle_A": {"O": -0.09, "Rb": 0.03}, "moment_within_spheres_of_topmost_atoms_μB": {"Fe": 3.6}, "their_moment_within_spheres_in_the_crystal_μB": {"Fe": 3.6}}, "ground_state": {"method": "r²SCAN+U", "program": "dft", "energy_above_hull_meV_per_atom": 0, "magnetic_order": "antiferromagnetic"}, "notes_on_the_results": {"notes": ["The remaining notes are on the crystal's structure and ground state.", "Learned potentials relaxed some other structures of this formula and put them higher, and DFT didn't calculate them, so one may still be lower."]}, "run_times": {"this_property": ["The learned potential PET-OMat, first guess at the structure, which DFT may not use (22 atoms): 9 s on 4 vCPUs (AMD EPYC).", "The learned potential PET-OMat, screening and relaxations of candidate slabs, 4 runs: from 93 s (at most 96 atoms, 1 face) to 13 min (at most 96 atoms, 14 faces) on 16 vCPUs (AMD EPYC), summing to 18 min.", "r²SCAN+U relaxation in a fixed cell, 6 runs (spin-polarised, cell with vacuum): from 48 s (44 atoms, 9 k-points, 5 steps) to 2.6 min (132 atoms, 2 k-points, 6 steps) on 16 vCPUs (AMD EPYC), summing to 9.3 min.", "r²SCAN+U single point, 12 runs (spin-polarised): from 14 s (22 atoms, 3×3×3 k-mesh) to 3.0 min (132 atoms, 6 k-points, cell with vacuum) on 16 vCPUs (AMD EPYC), summing to 12 min.", "r²SCAN+U single point with band energies, 3 runs (spin-polarised, cell with vacuum): from 2.6 min (66 atoms, 9 k-points, bands at 20 k-points) to 12 min (132 atoms, 6 k-points, bands at 14 k-points) on 16 vCPUs (AMD EPYC), summing to 18 min.", "r²SCAN+U single point with band energies (22 atoms, 20 k-points, bands at 1 k-point, spin-polarised): 31 s on 4 vCPUs (AMD EPYC).", "HSE06 single point with band energies (22 atoms, 20 k-points, bands at 1 k-point, spin-polarised): 62 s on 16 vCPUs (AMD EPYC).", "HSE06 single point, 3 runs (spin-polarised, cell with vacuum): from 1.7 min (44 atoms, 4 k-points) to 5.8 min (88 atoms, 2 k-points) on 16 vCPUs (AMD EPYC), summing to 9.7 min.", "Together these used 18 vCPU-hours.", "These runs were for 3 cuts of its faces together."]}}